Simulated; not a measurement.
{"formula": "Pd(SO4)2", "space_group": "C2/m", "property": "spin–orbit splittings at the band edges", "method": {"name": "r²SCAN with spin–orbit coupling", "program": "dft", "known_error": "In our tests on 11 semiconductors with no atom heavier than tellurium, r²SCAN's split-off energies were typically 5% under the measured ones (in Carrier and Wei, arXiv:cond-mat/0403409), while its gaps are usually too narrow, and its spin splittings have had only one test against measurement (Sakano et al., arXiv:1205.3005)."}, "notes": ["The bands, and so the gap, were made self-consistent with spin–orbit coupling, with no atom moved.", "The crystal has an inversion, which with time reversal keeps every level twofold, so no band's spins are split.", "Coordinates of k are in the reciprocal axes of the conventional cell.", "The remaining notes are on the crystal's structure and ground state.", "In our tests on compounds of Rh, Ir, Pd, Pt or Au with oxygen or a halogen, the gap in r²SCAN+rVV10 was typically 30 to 50% narrower than HSE06's, which may itself be too wide."], "caution": "The crystal's structure or ground state is in some doubt; see the notes after the results.", "values": {"r²SCAN_gap_without_the_coupling_eV": 1.59, "r²SCAN_gap_with_the_coupling_eV": 1.59, "valence_top_at": "Γ", "conduction_bottom_at": "zone-boundary point k = (1, 0, −0.5)", "valence_spin_splitting_meV": 0, "valence_spin_splitting_coefficient_α_eV_Å": 0, "conduction_spin_splitting_meV": 0, "conduction_spin_splitting_coefficient_α_eV_Å": 0}, "structure": {"cell": {"a": 9.518, "b": 6.59, "c": 4.55, "beta": 100.8}, "sites": [["Pd", "2a", 0, 0, 0], ["S", "4i", 0.1966, 0, 0.6576], ["O", "4i", 0.1748, 0, 0.321], ["O", "4i", 0.3467, 0, 0.7636], ["O", "8j", 0.115, 0.1754, 0.7654]], "relaxed_in": "r²SCAN+rVV10", "starting_structure": "a calculated one from the Alexandria database"}, "ground_state": {"method": "r²SCAN+rVV10", "program": "dft", "energy_above_hull_meV_per_atom": 0, "magnetic_order": "none"}, "notes_on_the_results": {"notes": ["Without the coupling, neither edge is a threefold level that lies clear of the other bands, so no split-off energy is given.", "The remaining notes are on the crystal's structure and ground state.", "The crystal's relaxation moved far from the starting structure.", "Learned potentials relaxed some other structures of this formula and put them higher, and DFT didn't calculate them, so one may still be lower."]}, "run_times": {"this_property": ["r²SCAN single point, 2 runs (11 atoms): 8 s (64 k-points) and 20 s (288 k-points) on 4 vCPUs (AMD EPYC).", "r²SCAN single point with band energies (11 atoms, 64 k-points, bands at 137 k-points): 7 s on 16 vCPUs (AMD EPYC).", "r²SCAN single point with band energies (11 atoms, 64 k-points, bands at 21 k-points): 11 s on 4 vCPUs (AMD EPYC).", "r²SCAN+SOC single point with band energies (11 atoms, 64 k-points, with a search for the band edges over many further k-points): 9 s on 16 vCPUs (AMD EPYC).", "Together these used 6.9 vCPU-minutes."]}}